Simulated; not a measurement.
{"material": "amorphous Y₄₀Al₃₅Hf₂₅ oxide", "family": "amorphous high-κ oxides", "design": {"base": "Y", "second": "Al", "second_percent": 35, "third": "Hf", "third_percent": 25, "fourth": null, "fourth_percent": 0, "nitrogen": 0}, "nominal_atomic_percent": {"Al": 13.33, "Hf": 9.52, "O": 61.9, "Y": 15.24}, "method": "One cell of this glass, which learned potentials quenched from the melt and DFT then relaxed. One cell's values scatter about the glass's. Springs kept the hot anions from pairing. So fast a quench leaves more disorder than a real glass has, and the composition may really crystallise or unmix. VASP then calculated the cells in r²SCAN+rVV10 at one k-point, without spin. A cell counts as relaxed if no force is over 0.15 eV/Å. A learned potential proposes how the ions follow a strain or a field, and directions in which it slides are pinned. That can leave one cell's modulus a fifth too high. The moduli are Voigt's averages, an upper bound. Neighbours are counted within 1.32 times the cation's usual distance to its three nearest anions, and their means are over the cations. The mean bond length averages each kind of bond's median. The formation energy is from the elements' crystals and molecules, whose runs had their own cutoff and k-meshes, with no correction. The electrons' responses are plain r²SCAN's. The spectrum is of independent electrons on a finer mesh, with the empty bands raised by HSE06's shift. Tauc's line is fitted where α is 30,000 to 200,000 per cm, and no gap is given where it ends well below the cells' lowest transitions. The index is at 633 nm, from ε∞ in a finite field, with that spectrum's dispersion.", "check_against_measurements": {"summary": "Against measurements on dense films and bulk glasses of oxides and oxynitrides, this method's mean error, and its root-mean-square error in a change, were: density 1% low and 5% (45 cases); Young's modulus 18% low and 21% (29 cases); index 1% high and 3% (34 cases); dielectric constant κ 3% low and 37% (76 cases); Tauc gap 13% low and 23% (31 cases, and 1 with no value). Over amorphous materials of all sorts, they were 1% high and 2% for 50 bond lengths, and 1% high and 13% for 53 coordination numbers. No formation energy or thermal conductivity was compared.", "properties": {"density": {"bar": "met", "least_change_taken_as_resolved": "12%"}, "Young's modulus": {"bar": "missed, with an error in a change of 21% (23% among films), against a bar of 11% and 64% for predicting no change", "least_change_taken_as_resolved": "26%"}, "refractive index": {"bar": "missed, with an error in a change of 4.1% among films, against a bar of 3.5% and 19% for predicting no change", "least_change_taken_as_resolved": "7%"}, "dielectric constant κ": {"bar": "missed, with an error in a change of 37% (45% among films), against a bar of 15% and 90% for predicting no change", "least_change_taken_as_resolved": "57%"}, "Tauc gap": {"bar": "missed, with an error in a change of 23%, against a bar of 9% and 39% for predicting no change", "least_change_taken_as_resolved": "26%"}, "mean bond length": {"bar": "missed, with an error in a change of 2.7% among films, against a bar of 2% and 22% for predicting no change", "least_change_taken_as_resolved": "4%"}, "mean coordination number": {"bar": "missed, with an error in a change of 13% (15% among films), against a bar of 10% and 69% for predicting no change", "least_change_taken_as_resolved": "17%"}}}, "atoms_in_the_cell": {"Al": 13, "Hf": 10, "O": 62, "Y": 15}, "density_g_per_cm3": 5.811, "mean_coordination": 5.737, "mean_bond_length_angstrom": 2.109, "formation_energy_ev_per_atom": -3.608, "failures": ["It gave no elastic constants. They came out unstable, which this method's noise can cause."], "structure_from_the_learned_potential": {"cubic_cell_side_angstrom": 10.845, "positions_angstrom": {"Al": [[2.244, 4.416, 5.448], [3.427, 1.278, 2.564], [4.27, 4.202, 2.943], [0.735, 5.723, 10.174], [8.155, 7.817, 4.175], [6.62, 5.077, 1.151], [6.242, 0.865, 4.322], [6.579, 0.829, 1.413], [1.534, 4.031, 1.766], [6.864, 0.902, 9.207], [4.011, 8.555, 8.56], [7.28, 8.651, 1.686], [6.765, 5.33, 5.103]], "Hf": [[0.165, 1.161, 8.536], [4.622, 3.135, 6.264], [3.617, 6.438, 0.328], [3.329, 7.159, 6.245], [9.785, 6.276, 7.865], [0.347, 6.252, 4.171], [9.267, 10.683, 3.686], [4.733, 7.167, 3.142], [3.938, 10.289, 5.255], [3.527, 0.739, 8.254]], "O": [[2.407, 0.686, 4.03], [4.313, 2.8, 8.279], [8.329, 4.781, 1.466], [5.027, 7.362, 7.568], [6.565, 7.959, 3.13], [4.362, 9.798, 7.313], [5.418, 5.375, 3.93], [3.099, 9.957, 9.522], [3.88, 1.171, 6.298], [7.459, 2.292, 8.388], [3.333, 5.591, 2.221], [7.246, 6.966, 5.487], [3.411, 5.111, 6.771], [6.111, 4.558, 6.598], [5.558, 6.498, 1.257], [6.093, 10.34, 5.364], [8.099, 4.283, 4.769], [0.584, 4.159, 4.656], [10.565, 6.819, 6.051], [8.639, 4.643, 7.92], [3.023, 3.005, 2.125], [0.118, 10.524, 4.727], [2.455, 7.862, 7.906], [1.983, 3.039, 6.598], [7.394, 0.785, 2.978], [8.731, 9.197, 5.247], [0.769, 5.458, 8.422], [2.002, 1.769, 9.252], [10.322, 2.37, 10.004], [10.497, 10.485, 9.892], [1.698, 4.44, 0.03], [7.883, 7.294, 8.244], [7.256, 1.674, 0.022], [8.066, 7.792, 0.407], [0.492, 7.822, 3.0], [3.606, 3.606, 4.544], [3.574, 8.443, 2.065], [0.329, 5.278, 2.274], [2.301, 6.148, 4.798], [6.481, 9.978, 0.923], [4.592, 8.111, 4.96], [0.336, 2.737, 2.091], [10.144, 1.819, 6.931], [1.283, 10.577, 7.584], [4.079, 5.076, 9.835], [7.343, 10.217, 8.487], [1.626, 7.155, 10.743], [10.337, 8.256, 8.298], [4.716, 0.459, 3.568], [4.851, 1.243, 1.268], [6.238, 2.256, 5.362], [8.721, 8.891, 2.691], [9.857, 5.931, 10.209], [5.122, 0.751, 9.521], [9.427, 1.833, 4.314], [10.54, 10.683, 2.153], [6.61, 4.552, 10.269], [4.484, 7.974, 10.163], [5.577, 3.792, 1.776], [2.453, 0.185, 1.423], [2.273, 8.934, 5.293], [9.169, 6.422, 3.62]], "Y": [[0.73, 1.827, 5.12], [2.433, 4.001, 8.568], [0.217, 9.052, 6.25], [6.255, 5.743, 8.427], [8.222, 2.872, 6.413], [1.217, 8.937, 9.421], [0.538, 1.152, 0.734], [9.705, 6.844, 1.529], [8.607, 3.639, 9.958], [4.257, 9.957, 0.53], [6.683, 8.784, 6.688], [8.638, 8.933, 9.54], [5.034, 2.924, 10.595], [1.553, 9.658, 3.049], [9.453, 3.796, 3.152]]}}, "structure_relaxed_by_dft": {"cubic_cell_side_angstrom": 10.843, "positions_angstrom": {"Al": [[2.248, 4.423, 5.454], [3.437, 1.276, 2.562], [4.272, 4.198, 2.942], [0.716, 5.704, 10.172], [8.159, 7.814, 4.177], [6.617, 5.079, 1.146], [6.249, 0.875, 4.316], [6.586, 0.831, 1.406], [1.54, 4.028, 1.775], [6.852, 0.906, 9.198], [4.001, 8.552, 8.552], [7.281, 8.643, 1.69], [6.754, 5.327, 5.107]], "Hf": [[0.164, 1.161, 8.539], [4.612, 3.128, 6.274], [3.609, 6.463, 0.349], [3.332, 7.162, 6.238], [9.774, 6.286, 7.861], [0.348, 6.245, 4.171], [9.272, 10.671, 3.687], [4.734, 7.167, 3.152], [3.948, 10.293, 5.249], [3.502, 0.733, 8.249]], "O": [[2.421, 0.679, 4.027], [4.302, 2.793, 8.288], [8.327, 4.776, 1.458], [5.018, 7.359, 7.565], [6.569, 7.959, 3.138], [4.355, 9.791, 7.306], [5.407, 5.378, 3.932], [3.095, 9.944, 9.513], [3.88, 1.167, 6.3], [7.428, 2.305, 8.375], [3.322, 5.576, 2.219], [7.25, 6.96, 5.489], [3.401, 5.109, 6.774], [6.093, 4.563, 6.595], [5.555, 6.498, 1.264], [6.096, 10.35, 5.361], [8.089, 4.28, 4.77], [0.588, 4.172, 4.679], [10.572, 6.826, 6.054], [8.625, 4.652, 7.911], [3.031, 3.001, 2.12], [0.128, 10.516, 4.724], [2.439, 7.869, 7.89], [2.003, 3.027, 6.593], [7.402, 0.787, 2.97], [8.728, 9.2, 5.238], [0.758, 5.458, 8.419], [1.993, 1.77, 9.274], [10.303, 2.363, 10.002], [10.499, 10.479, 9.888], [1.655, 4.404, 0.028], [7.881, 7.303, 8.245], [7.257, 1.672, 0.01], [8.066, 7.774, 0.417], [0.499, 7.816, 2.989], [3.607, 3.608, 4.542], [3.578, 8.408, 2.026], [0.33, 5.266, 2.281], [2.314, 6.151, 4.789], [6.499, 9.976, 0.914], [4.607, 8.118, 4.962], [0.358, 2.721, 2.145], [10.148, 1.816, 6.928], [1.314, 10.593, 7.59], [4.056, 5.082, 9.856], [7.351, 10.227, 8.477], [1.604, 7.141, 10.746], [10.326, 8.268, 8.293], [4.724, 0.471, 3.565], [4.859, 1.248, 1.264], [6.23, 2.263, 5.359], [8.73, 8.884, 2.686], [9.842, 5.948, 10.193], [5.112, 0.738, 9.517], [9.421, 1.824, 4.322], [10.551, 10.688, 2.149], [6.599, 4.554, 10.265], [4.481, 7.969, 10.15], [5.581, 3.793, 1.78], [2.47, 0.178, 1.422], [2.287, 8.933, 5.285], [9.175, 6.416, 3.627]], "Y": [[0.737, 1.824, 5.101], [2.425, 4.002, 8.577], [0.244, 9.053, 6.256], [6.257, 5.746, 8.425], [8.224, 2.867, 6.409], [1.209, 8.922, 9.427], [0.563, 1.176, 0.733], [9.716, 6.84, 1.529], [8.595, 3.641, 9.943], [4.266, 9.964, 0.514], [6.68, 8.786, 6.682], [8.624, 8.936, 9.553], [5.025, 2.928, 10.582], [1.554, 9.654, 3.045], [9.433, 3.793, 3.151]]}}, "run_times": ["melt and quench on the learned potential PET-MAD-S 1.6 (with VASP's single points, to correct its pressure), 6 runs (97 to 100 atoms): 5,057 to 8,276 s each on 4 vCPUs (AMD EPYC).", "r²SCAN+rVV10 relaxation in VASP, 6 runs (97 to 100 atoms): 332 to 543 s each on 16 vCPUs (AMD EPYC, Intel Xeon).", "r²SCAN response to a field in VASP, 4 runs (97 to 100 atoms): 880 to 1,687 s each on 16 vCPUs (AMD EPYC, Intel Xeon).", "r²SCAN+rVV10 force constants in VASP, 4 runs (97 to 100 atoms): 575 to 1,108 s each on 16 vCPUs (AMD EPYC, Intel Xeon).", "r²SCAN+rVV10 elastic constants in VASP, 5 runs (97 to 100 atoms): 850 to 1,670 s each on 16 vCPUs (AMD EPYC, Intel Xeon).", "HSE06 levels in VASP, 4 runs (97 to 100 atoms): 196 to 297 s each on 16 vCPUs (AMD EPYC).", "r²SCAN optical spectrum in VASP, 4 runs (97 to 100 atoms): 575 to 663 s each on 16 vCPUs (AMD EPYC, Intel Xeon).", "r²SCAN+rVV10 elastic constants in VASP, with no result: 1,003 s on 16 vCPUs (AMD EPYC)."]}